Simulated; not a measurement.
{"subject": "Segregation of Mo in place of Si to the (110) twin boundary of NiSi (MnP type)", "series": ["Guests in place of Si at the (110) twin boundary of NiSi (MnP type), in which the guest changes", "Mo in place of Si at the grain boundaries of NiSi (MnP type), in which the boundary changes"], "method": "Plane-wave PAW r²SCAN, at a cutoff of 480 eV, with no spin–orbit coupling, zero-point energy or entropy. The periodic cell has 144 sites and one guest for every 0.68 nm² of the boundary, 8.3 Å from its images. Its size is fixed, and its second boundary, whose atoms are held, is 12.5 Å away. The learned potential PET-MAD proposed forms at the boundary from 42 starts. r²SCAN relaxed 5 of those forms, mostly the likeliest to be lowest. The perfect crystal, in a cell of 96 sites, was searched likewise. Throughout, the perfect crystal included, the guest replaces one Si atom. It may prefer another sort of site, which isn't compared here. A guest beside a vacancy wasn't tried, and a large one may lie lower there. Relaxations ran to 0.015 eV/Å, looser than the program's default, on 6 k-points with a Gaussian smearing of 0.25 eV. Each energy is a single point on 36 k-points, at a smearing of 0.15 eV, with a search for lower electronic states, extrapolated to no smearing. In those the program solves a few k-points and interpolates to the rest, which isn't its default, and the search's trials take a coarser mesh. The other cells' meshes are about as dense. The other methods are such single points on r²SCAN's lowest structures, scaled to their own volume of NiSi: PBEsol (360 eV, lengths × 0.9978) and RPBE (360 eV, lengths × 1.0162). Neighbours are an element's atoms up to 1.25 times as far as its nearest. A segregation energy is a form's energy less that of the guest's lowest form in the perfect crystal, so a negative one means that the boundary binds it. Whether the guest would dissolve or precipitate isn't tested.", "known_errors": "In our tests on 6 cases in conducting compounds, twice the area moved the lowest segregation energy by 0.03 eV on average (3% of the mean size, and at most 0.05 eV), and the change in the work of separation by 0.02 eV on average (2% of the mean size, and at most 0.03 eV). Harder searches on other potentials found a form over 0.05 eV lower, in the bulk or at the boundary, in 1 of 20 random cases, and on the faces in 1 of 20. The wider cells were of NiAl, RuAl and TiN, the searches were in those, ZrN and TaN, and neither had a silicide or an antisite.", "lab_check": "Too few measurements could be compared to pass or fail our segregation energies in conducting compounds. Against the only one, a loosely measured free energy in NiAl, r²SCAN bound the guest too strongly, by 438% of the measured size.", "clean_boundary": {"method": "r²SCAN", "crystal": "MnP type", "disorientation_deg": 66.63, "energy_J_m2": 0.647, "excess_volume_A": -0.05, "work_of_separation_J_m2": 3.24, "roomiest_hole_radius_A": 1.94, "roomiest_hole_radius_in_the_bulk_A": 1.93, "repeat_in_coincidence_cells": 1, "found_by": "A search of 999 trials on interatomic potentials, ranked by the learned PET-MAD, varied the grains' slide, the boundary's number of atoms and its repeat, at the crystal's composition. r²SCAN relaxed the lowest candidates, and this is the lowest of those that ended soundly, or the simplest that ties with it."}, "in_the_perfect_crystal": [{"form": "in place of Si", "r²SCAN": {"site_without_the_guest": {"neighbours": "6 Ni at a mean 2.34 Å and 4 Si at a mean 2.91 Å", "Voronoi_volume_A3": 12.3}, "guest_off_that_site_A": 0.37, "guest_to_neighbours_A": {"Ni": [2.39, 2.39, 2.55, 2.55, 2.56, 2.6], "Si": [2.67, 2.68, 2.83, 2.95, 3.03, 3.03]}, "guest_Voronoi_volume_A3": 13.5, "largest_move_of_the_host_A": 0.32, "guest_Bader_charge_e": 0.74, "guest_Hirshfeld_moment_muB": 1.03}, "PBEsol": {"guest_Hirshfeld_moment_muB": 0.0}, "RPBE": {"guest_Hirshfeld_moment_muB": 0.28}}], "at_the_boundary": [{"form": "in place of Si, 0.4 Å from the plane (the tightest site)", "such_places_per_nm2": 5.88, "r²SCAN": {"site_without_the_guest": {"neighbours": "7 Ni at a mean 2.44 Å and 3 Si at a mean 2.59 Å", "Voronoi_volume_A3": 11.8}, "guest_off_that_site_A": 0.34, "guest_to_neighbours_A": {"Si": [2.38, 2.53, 2.63], "Ni": [2.46, 2.53, 2.56, 2.58, 2.58, 2.67, 2.76]}, "guest_Voronoi_volume_A3": 13.0, "largest_move_of_the_host_A": 0.31, "guest_Bader_charge_e": 0.59, "guest_Hirshfeld_moment_muB": 0.0, "segregation_energy_eV": -1.3}, "PBEsol": {"guest_Hirshfeld_moment_muB": 0.0}, "RPBE": {"guest_Hirshfeld_moment_muB": 0.0}}, {"form": "in place of Si, 1.9 Å from the plane", "such_places_per_nm2": 5.88, "r²SCAN": {"site_without_the_guest": {"neighbours": "6 Ni at a mean 2.33 Å and 3 Si at a mean 2.80 Å", "Voronoi_volume_A3": 12.0}, "guest_off_that_site_A": 0.48, "guest_to_neighbours_A": {"Ni": [2.38, 2.42, 2.55, 2.59, 2.6, 2.62, 2.93], "Si": [2.57, 2.71, 2.74, 2.89, 2.9, 2.98, 3.13]}, "guest_Voronoi_volume_A3": 13.1, "largest_move_of_the_host_A": 0.5, "guest_Bader_charge_e": 0.69, "guest_Hirshfeld_moment_muB": 0.0, "segregation_energy_eV": -0.57}}, {"form": "in place of Si, 3.3 Å from the plane", "such_places_per_nm2": 5.88, "r²SCAN": {"site_without_the_guest": {"neighbours": "6 Ni at a mean 2.34 Å and 4 Si at a mean 2.88 Å", "Voronoi_volume_A3": 12.2}, "guest_off_that_site_A": 0.51, "guest_to_neighbours_A": {"Ni": [2.44, 2.45, 2.46, 2.62, 2.64, 2.7, 2.9], "Si": [2.51, 2.75, 2.83, 2.88, 2.9, 2.92, 3.07]}, "guest_Voronoi_volume_A3": 13.4, "largest_move_of_the_host_A": 0.57, "guest_Bader_charge_e": 0.7, "guest_Hirshfeld_moment_muB": 0.53, "segregation_energy_eV": -0.48}}, {"form": "in place of Si, 1.0 Å from the plane", "such_places_per_nm2": 5.88, "r²SCAN": {"site_without_the_guest": {"neighbours": "5 Ni at a mean 2.30 Å and 3 Si at a mean 2.55 Å", "Voronoi_volume_A3": 12.1}, "guest_off_that_site_A": 0.45, "guest_to_neighbours_A": {"Ni": [2.34, 2.4, 2.5, 2.59, 2.61], "Si": [2.47, 2.55, 2.55, 2.69]}, "guest_Voronoi_volume_A3": 13.2, "largest_move_of_the_host_A": 0.39, "guest_Bader_charge_e": 0.54, "guest_Hirshfeld_moment_muB": 0.0, "segregation_energy_eV": -0.47}}, {"form": "in place of Si, 2.2 Å from the plane (the roomiest site)", "such_places_per_nm2": 5.88, "r²SCAN": {"site_without_the_guest": {"neighbours": "6 Ni at a mean 2.36 Å and 4 Si at a mean 2.88 Å", "Voronoi_volume_A3": 12.5}, "guest_off_that_site_A": 0.46, "guest_to_neighbours_A": {"Ni": [2.39, 2.44, 2.58, 2.6, 2.61, 2.69, 2.88], "Si": [2.73, 2.75, 2.77, 2.78, 2.82, 2.96]}, "guest_Voronoi_volume_A3": 13.5, "largest_move_of_the_host_A": 0.35, "guest_Bader_charge_e": 0.69, "guest_Hirshfeld_moment_muB": 0.82, "segregation_energy_eV": -0.29}}], "lowest_form": {"segregation_energy_eV": {"r²SCAN": -1.3, "PBEsol": -1.3, "RPBE": -1.3}, "agreement": "The methods agree on the sign. In r²SCAN, PBEsol and RPBE the boundary binds the guest. They span 0.00 eV, or 0% of the largest."}, "cohesion": {"method": "The cell is parted at a cut whose work is within 3% of the least that was found for the clean boundary, by 13 Å of vacuum, with a dipole correction, and relaxed. The change in the work of separation is the guest's energy on the faces less that in its lowest form at the boundary (Rice and Wang's measure), so a positive one strengthens it and a negative one embrittles it. This is ideal brittle parting, with no plasticity, and it matters only as far as the guest gathers there. r²SCAN relaxed 5 of the potential's forms on the faces.", "lab_check": "Too few measurements could be compared to pass or fail our changes to cohesion in conducting compounds. r²SCAN had the right sign for 0 of 2 guests that mechanical tests find to strengthen NiAl's boundaries, or for 2 of 2 with the guest left where the cut finds it. No other compound was checked.", "doubts": ["Some of these results are doubtful; see the notes after them."], "with_the_guest_in_its_lowest_form_on_or_just_under_either_face": {"form": "in place of Si, 1.3 Å beneath the outermost plane of a face that ends in Ni and Si", "r²SCAN": {"site_without_the_guest": {"neighbours": "5 Ni at a mean 2.28 Å and 3 Si at a mean 2.56 Å"}, "guest_off_that_site_A": 1.33, "guest_to_neighbours_A": {"Si": [2.4, 2.4, 2.42, 2.51], "Ni": [2.52, 2.55, 2.76, 2.84, 2.91, 2.99]}, "guest_Voronoi_volume_A3": 16.3, "largest_move_of_the_host_A": 2.26, "guest_Bader_charge_e": 0.37, "guest_Hirshfeld_moment_muB": 0.0, "change_in_work_function_eV": -0.02, "segregation_energy_eV": -1.57}, "PBEsol": {"guest_Hirshfeld_moment_muB": 0.0}, "RPBE": {"guest_Hirshfeld_moment_muB": 0.0}, "change_in_work_of_separation_eV_per_guest": {"r²SCAN": -0.27, "PBEsol": -0.33, "RPBE": -0.22}, "at_this_coverage": {"r²SCAN": {"J_m2": -0.06, "percent_of_the_clean_work": -2.0}}, "agreement": "The methods agree on the sign. In r²SCAN, PBEsol and RPBE it lowers the work of separation of the boundary. They span 0.11 eV, or 33% of the largest."}, "with_the_guest_left_where_that_cut_finds_it": {"form": "0.2 Å beneath the outermost plane of a face that ends in Ni and Si, with one Si site left empty on the other face", "r²SCAN": {"site_without_the_guest": {"neighbours": "4 Ni at a mean 2.40 Å and 2 Si at a mean 2.50 Å"}, "guest_to_neighbours_A": {"Si": [2.35, 2.41, 2.52, 2.68], "Ni": [2.4, 2.67, 2.83, 2.99]}, "largest_move_of_the_host_A": 1.44, "guest_Bader_charge_e": 0.42, "guest_Hirshfeld_moment_muB": 0.33, "change_in_work_function_eV": -0.14, "segregation_energy_eV": -0.99}, "PBEsol": {"guest_Hirshfeld_moment_muB": 0.0}, "RPBE": {"guest_Hirshfeld_moment_muB": 0.0}, "change_in_work_of_separation_eV_per_guest": {"r²SCAN": 0.31, "PBEsol": 0.27, "RPBE": 0.32}, "at_this_coverage": {"r²SCAN": {"J_m2": 0.07, "percent_of_the_clean_work": 2.3}}, "agreement": "The methods agree on the sign. In r²SCAN, PBEsol and RPBE it raises the work of this parting, which isn't the easiest. They span 0.05 eV, or 16% of the largest."}, "notes_on_the_results": {"doubts": ["A form that counts on the faces moves three or more of the host's atoms by over 0.6 Å in this narrow cell, so its energy may depend on the coverage. ", "So its faces are metastable, and the value of a guest that disturbs them is unsure by up to about 0.3 eV."]}}, "structure": {"about": "The lowest form at the boundary, relaxed in r²SCAN, in Å, from the guest outwards. The boundary is normal to z.", "cell": [[5.569, 6.108, 0.0], [-5.569, 6.108, 0.0], [0.0, 0.0, 25.082]], "atoms": "Mo 0.00 0.00 0.00; Si -1.79 -0.89 1.28; Ni -1.09 1.76 -1.34; Si 1.11 0.78 2.14; Ni -0.36 -2.49 0.30; Ni 2.44 0.71 0.25; Ni -1.11 1.52 1.77; Ni 1.68 -1.63 -1.09; Si 1.10 2.26 -0.78; Ni -0.32 -0.51 -2.60; Ni 1.71 -1.52 1.54; Ni -3.04 0.70 0.21; Ni -0.38 -0.68 3.05; Si -1.52 -2.21 -1.66; Si -2.52 0.12 -2.01; Si 2.93 0.15 -1.99; Si 0.31 1.69 -3.11; Ni -0.40 3.75 0.20; Si 0.23 -2.99 2.52; Si -2.50 2.94 0.69; Si 0.19 3.20 2.52; Si 1.13 -3.85 -0.75; Si 1.15 -1.95 -3.45; Si 3.88 -0.77 1.22; Si -2.51 -3.23 0.65; Ni -3.76 -1.66 -1.07; Ni 2.48 2.46 -2.64; Ni 1.78 0.26 -4.00; Si -1.65 1.03 3.97; Ni -3.90 -1.52 1.57; Ni 2.41 2.46 2.98; Si -1.71 3.94 -1.70; Si -2.62 -1.42 3.55; Ni 1.73 0.33 4.38; Si -1.64 -0.46 -4.46; Ni -1.04 -4.55 -1.11; Si 2.99 -1.39 3.51; Ni -3.18 2.45 -2.68; Ni -1.03 -2.71 -3.94; Si -4.36 0.74 2.16; Ni -3.15 2.49 3.03; Ni -0.97 -4.73 1.54; Ni -1.03 3.37 -3.90; Si -5.25 -0.14 -0.18; Ni -1.05 -2.81 4.44; Si 0.21 -4.43 -3.06; Si 0.21 -1.08 5.31; Ni -0.34 1.23 -5.33; Ni -3.81 0.27 -3.96; Si 1.18 4.18 -3.39; Si 3.93 1.08 3.88; Ni -1.05 3.30 4.45; Si 1.14 2.57 4.92; Si -2.54 1.96 -4.88; Ni -3.84 0.33 4.43; Si 3.95 -0.48 -4.43; Ni -0.36 1.17 5.87; Si 3.04 1.98 -4.87; Ni -0.35 5.57 -2.51; Si 1.13 -3.53 4.93; Ni 2.44 -1.90 -5.36; Ni -0.35 5.47 3.12; Si 1.18 -0.18 -6.25; Si 0.24 -2.61 -5.86; Ni -3.14 -1.89 -5.36; Ni 2.42 -1.83 5.77; Si 0.23 3.50 -5.83; Ni -3.15 -1.83 5.80; Si -2.56 0.45 6.34; Ni -1.03 -0.89 -6.74; Si 2.99 0.44 6.31; Ni -0.34 -4.87 -5.31; Ni 1.75 2.10 -6.77; Si 0.22 5.01 5.34; Ni -1.04 -0.96 7.25; Si -1.64 2.89 6.72; Si -1.62 1.37 -7.22; Si -4.40 -0.17 -6.23; Si -1.63 -3.23 6.71; Ni -0.38 -4.95 5.84; Ni 1.74 2.17 7.22; Si 1.15 -1.69 7.69; Ni 1.76 -4.01 -6.79; Ni 4.54 -0.89 -6.72; Si 0.24 0.74 8.14; Si 3.95 1.37 -7.22; Si -2.53 -2.31 -7.66; Ni 1.74 -3.95 7.22; Ni 2.44 -0.05 -8.15; Si 3.04 -2.31 -7.66; Ni 4.51 -0.96 7.25; Ni -0.35 -3.04 -8.12; Ni -0.35 3.07 -8.10; Si 0.24 -0.81 -8.68; Ni -3.13 -0.06 -8.14; Ni 2.43 0.02 8.58; Si 1.14 4.42 7.70; Ni -0.36 3.00 8.62; Ni -3.14 0.02 8.59; Ni -0.36 -3.11 8.62; Si 1.19 1.67 -9.03; Ni -1.02 0.92 -9.44; Si -1.60 -1.39 9.51; Si 0.23 -5.37 8.13; Si -2.55 2.24 9.15; Si 3.02 2.24 9.15; Ni 1.75 -2.22 -9.57; Si 1.19 -4.45 -9.04; Ni -1.05 0.84 10.05; Si 0.24 5.30 -8.67; Ni 1.75 -2.13 9.92; Si 3.96 -1.39 9.51; Ni 1.74 3.89 -9.57; Ni 4.55 0.92 -9.45; Si -1.59 -2.90 -10.07; Si 1.19 0.16 10.54; Si -1.59 3.21 -10.07; Si -2.53 -0.51 -10.37; Si 3.04 -0.51 -10.37; Ni 1.76 3.98 9.92; Ni 4.52 0.84 10.05; Ni -0.37 -1.15 -11.00; Si 0.25 2.54 10.85; Ni 2.48 1.75 -10.97; Si 0.33 1.03 -11.33; Si -4.38 0.16 10.55; Si 0.25 -3.56 10.85; Ni -0.31 -1.31 11.44; Ni -3.09 1.75 -10.97; Ni 2.42 1.91 11.47; Ni -3.15 1.91 11.47; Ni -0.37 4.96 -11.00; Si -2.46 -2.02 11.81; Si 1.13 -2.67 -11.89; Si 3.11 -2.02 11.81; Ni -0.31 4.80 11.44; Si 0.33 -5.08 -11.33; Si 1.13 3.44 -11.89; Ni 1.78 -0.45 -12.30; Si -1.66 0.39 12.37; Ni -1.01 2.61 -12.31; Ni -1.01 -3.50 -12.31; Ni -3.79 -0.45 -12.30; Si 3.91 0.39 12.37"}, "run_times": ["relaxations with the learned potential PET-MAD, which propose the guest's sites, 3 runs (96 to 144 atoms): 44 to 433 s each on 16 vCPUs (AMD EPYC).", "r²SCAN relaxation, 23 runs (96 to 144 atoms): 98 to 1,222 s each on 8 vCPUs (AMD EPYC, Intel Xeon).", "r²SCAN single point, with a search for lower electronic states, in the DFT code, 2 runs (96 atoms): 336 to 1,225 s each on 8 vCPUs (AMD EPYC).", "r²SCAN single point, with a search for lower electronic states, in the DFT code, 10 runs (96 to 144 atoms): 23 to 105 s each on one H200.", "PBEsol stresses of the perfect crystal, for its lattice, in the DFT code (8 atoms): 54 s on 16 vCPUs (AMD EPYC).", "PBEsol single point, with a search for lower electronic states, in the DFT code, 5 runs (96 to 144 atoms): 19 to 34 s each on one H200.", "PBEsol single point, with a search for lower electronic states, in the DFT code (96 atoms): 165 s on 8 vCPUs (AMD EPYC).", "RPBE stresses of the perfect crystal, for its lattice, in the DFT code (8 atoms): 49 s on 16 vCPUs (AMD EPYC).", "RPBE single point, with a search for lower electronic states, in the DFT code, 5 runs (96 to 144 atoms): 20 to 32 s each on one H200.", "RPBE single point, with a search for lower electronic states, in the DFT code (96 atoms): 156 s on 8 vCPUs (AMD EPYC).", "r²SCAN relaxation (144 atoms): 21 s on one H200.", "PBEsol single point, with a search for lower electronic states, in the DFT code (144 atoms): 23 s on one H100.", "RPBE single point, with a search for lower electronic states, in the DFT code (144 atoms): 23 s on one H100.", "r²SCAN single point, with a search for lower electronic states, in the DFT code (144 atoms): 649 s on 16 vCPUs (AMD EPYC)."]}